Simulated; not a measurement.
{"formula": "BaMnGe", "space_group": "P4/nmm", "property": "electric field gradients and quadrupole couplings", "method": {"name": "r²SCAN", "program": "dft", "known_error": "In our tests on 74 crystals, none a known magnet or with a U, 83 quadrupole couplings lay typically 10% from the measured ones, but small ones can be far off, and in four salts with nearly degenerate d orbitals Fe's Mössbauer splittings were mostly 1.6 to 3 times too large."}, "notes": ["The gradients are for atoms at rest. Vzz is the tensor's principal value of largest size. A coupling is the size of eQVzz/h, for the isotope's tabulated quadrupole moment Q (Stone, IAEA, INDC(NDS)-0833, 2021).", "The gradients are those of the magnetic state, whose order, uneven filling of the orbitals or slight distortion can give a site a gradient or an asymmetry that the structure's symmetry forbids. Where it makes a site's atoms differ, the largest is given. An NQR line leaves out the hyperfine field of that order, which would split it.", "The remaining notes are on the crystal's structure and ground state.", "r²SCAN can give a metal moments that are too large, or that the real one lacks, and can choose the wrong order.", "r²SCAN's large moments on Mn made several metals' volumes over 5% too large in our tests."], "caution": "Some of these results are doubtful; see the notes after them.", "structure": {"origin_choice": 2, "cell": {"a": 4.498, "c": 7.985}, "sites": [["Ba", "2c", 0.25, 0.25, 0.3258], ["Mn", "2a", 0.75, 0.25, 0], ["Ge", "2c", 0.25, 0.25, 0.817]], "relaxed_in": "r²SCAN", "starting_structure": "a measured one from the Crystallography Open Database"}, "values": {"sites": {"Ba": {"Vzz_1e21_V_per_m2": 4.55, "asymmetry": 0.0, "isotope": "137Ba", "quadrupole_coupling_size_MHz": 26.0, "highest_NQR_line_MHz": 13.0}, "Mn": {"Vzz_1e21_V_per_m2": 1.35, "asymmetry": 0.0, "Vzz_axis": "along c", "isotope": "55Mn", "quadrupole_coupling_size_MHz": 10.8, "highest_NQR_line_MHz": 3.24}, "Ge": {"Vzz_1e21_V_per_m2": 3.04, "asymmetry": 0.0, "isotope": "73Ge", "quadrupole_coupling_size_MHz": 14.4, "highest_NQR_line_MHz": 2.4}}}, "ground_state": {"method": "r²SCAN", "program": "dft", "energy_above_hull_meV_per_atom": 0, "magnetic_order": "antiferromagnetic"}, "notes_on_the_results": {"notes": ["By Löwdin's projections, Mn's d orbitals hold 5.44 electrons, and dxy + dx²−y² − (dxz + dyz)/2 − dz² is +0.04, with z along the axis of Vzz. These counts move charge from anions to cations, so they compare only between sites with like neighbours, and to about 0.03 electron. A positive imbalance makes Vzz more positive, but uneven p orbitals, which aren't counted, often outweigh it.", "At Ba and Ge, a coarser mesh of k-points may change the gradient by up to a quarter, or by 0.04 × 10²¹ V/m² where it is small."]}, "run_times": {"this_property": ["r²SCAN single point with electric field gradients, 2 runs (12 atoms, spin-polarised): 15 s (256 k-points) and 20 s (588 k-points) on 16 vCPUs (AMD EPYC).", "r²SCAN single point (12 atoms, 256 k-points, spin-polarised): 19 s on 16 vCPUs (AMD EPYC).", "Together these used 14 vCPU-minutes."]}}